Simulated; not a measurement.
{"formula": "La4Cu6MnS10", "space_group": "P-1", "property": "relaxed structure and ground state", "method": {"name": "rev-vdW-DF2", "program": "VASP 6.6.1", "in_general": "The crystal is relaxed with density functional theory in VASP, a plane-wave PAW code, using rev-vdW-DF2, a nonlocal van der Waals functional, with spin. DFT starts from a learned potential's guess (PET-MAD or PET-OMat) where that lies near the starting structure, and from the starting structure too where the guess goes far. A few collinear magnetic orders are tried wherever a moment survives, and the relaxation keeps the starting symmetry unless such an order lowers it. All this is at 0 K, for perfectly ordered crystals, without zero-point energy, spin–orbit coupling or a Hubbard U. VASP gives the energies, forces and stresses, and our own optimiser moves the atoms and the cell, with the stress corrected for the finite cutoff.", "caveats": ["This functional's exchange is a GGA's, which makes a magnetic insulator's gap far too narrow, or closes it. In our test rev-vdW-DF2 gave NiCl₂ 1.0 eV, where HSE06 gave 4.2."]}, "notes": ["This functional's exchange is a GGA's, which makes a magnetic insulator's gap far too narrow, or closes it. In our test rev-vdW-DF2 gave NiCl₂ 1.0 eV, where HSE06 gave 4.2."], "caution": "Some of these results are doubtful; see the notes after them.", "structure": {"cell": {"a": 6.528, "b": 7.3, "c": 8.801, "alpha": 83.36, "beta": 74.33, "gamma": 89.86}, "sites": [["La", "2i", 0.2246, 0.4269, 0.6744], ["La", "2i", 0.4412, 0.0889, 0.2536], ["Cu", "2i", 0.0544, 0.8348, 0.5476], ["Cu", "2i", 0.1729, 0.4064, 0.0742], ["Cu", "2i", 0.2734, 0.7112, 0.1532], ["Mn", "1a", 0, 0, 0], ["S", "2i", 0.0222, 0.9177, 0.2822], ["S", "2i", 0.1863, 0.4111, 0.3337], ["S", "2i", 0.1801, 0.693, 0.9155], ["S", "2i", 0.3701, 0.2016, 0.9277], ["S", "2i", 0.412, 0.7709, 0.4981]], "relaxed_in": "rev-vdW-DF2", "starting_structure": "a measured one from the Crystallography Open Database", "before_relaxation": {"space_group": "P-1", "cell": {"a": 6.608, "b": 7.325, "c": 8.784, "alpha": 83.46, "beta": 74.4, "gamma": 90}, "sites": [["La", "2i", 0.2226, 0.4264, 0.6741], ["La", "2i", 0.4391, 0.0902, 0.2543], ["Cu", "2i", 0.0617, 0.8378, 0.5549], ["Cu", "2i", 0.1653, 0.4006, 0.0739], ["Cu", "2i", 0.2822, 0.6996, 0.1607], ["Mn", "1a", 0, 0, 0], ["S", "2i", 0.028, 0.9134, 0.2838], ["S", "2i", 0.182, 0.4085, 0.3344], ["S", "2i", 0.1878, 0.6903, 0.9166], ["S", "2i", 0.3669, 0.199, 0.9267], ["S", "2i", 0.4161, 0.7692, 0.4976]]}}, "values": {"volume_Å3_per_atom": 19.09, "density_g_per_cm3": 5.44, "formation_energy_eV_per_atom": -1.277, "band_gap_eV": 0.95, "least_direct_gap_eV": 1.27, "magnetic_order": "ferromagnetic", "net_spin_moment_μB_per_formula_unit": 5.0, "largest_atomic_spin_moment_μB": 4.13}, "measured": ["Measured at an unlisted temperature: a = 6.608 Å, b = 7.325 Å, c = 8.784 Å, α = 83.46°, β = 74.40° and γ = 90.00° (Ijjaali et al., Journal of Solid State Chemistry 172, 127, 2003; COD 1531571). The relaxed volume is 1.4% smaller. In the measured cell, the relaxed fractional coordinates put every atom within 0.13 Å of its measured place."], "notes_on_the_results": {"notes": ["Relaxed La₄Cu₆MnS₁₀: space group P-1, 21 atoms in the primitive cell, 19.09 Å³ per atom, 5.44 g/cm³", "Neighbours: La1 has 7 S at 2.88 to 3.09 Å and 4 Cu at 3.26 to 3.43 Å [1 more S at 3.86 Å]. La2 has 7 S at 2.88 to 3.05 Å and 4 Cu at 3.27 to 3.45 Å. Cu1 has 4 S at 2.31 to 2.44 Å, 1 Cu at 2.62 Å and 3 La (1 at 3.32, 1 at 3.35 and 1 at 3.45 Å) [CuS₄ tetrahedron, angles 101 to 117°]. Cu2 has 4 S at 2.26 to 2.39 Å, 1 Cu at 2.54 Å, 3 La (1 at 3.26, 1 at 3.40 and 1 at 3.43 Å) and 1 Mn at 3.37 Å [CuS₄ tetrahedron, angles 98 to 119°; 1 more Cu at 3.14 Å]. Cu3 has 4 S at 2.31 to 2.52 Å, 1 Cu at 2.54 Å, 1 Mn at 3.17 Å and 2 La at 3.27 and 3.30 Å [CuS₄ tetrahedron, angles 103 to 119°]. Mn has 6 S (2 at 2.53, 2 at 2.62 and 2 at 2.72 Å) [MnS₆ octahedron, angles 85 to 95°]. S1 has 3 Cu (1 at 2.37, 1 at 2.41 and 1 at 2.44 Å), 1 Mn at 2.53 Å and 2 La at 2.92 and 2.95 Å. S2 has 3 Cu (1 at 2.31, 1 at 2.34 and 1 at 2.52 Å) and 3 La (1 at 2.92, 1 at 2.94 and 1 at 3.09 Å). S3 has 3 Cu (1 at 2.35, 1 at 2.37 and 1 at 2.39 Å), 1 Mn at 2.62 Å and 2 La at 2.89 and 3.00 Å. S4 has 2 Cu at 2.26 and 2.31 Å (112° apart), 1 Mn at 2.72 Å and 3 La (1 at 2.88, 1 at 2.98 and 1 at 3.05 Å). S5 has 1 Cu at 2.31 Å and 4 La at 2.88 to 2.95 Å. The shortest La–Mn distance is 3.83 Å.", "Formation energy: −1.277 eV per atom, from double hcp La (space group P6_3/mmc), fcc Cu (space group Fm-3m), antiferromagnetic γ-Mn (space group I4/mmm, not its usual form) and orthorhombic S₈ (space group Fddd).", "Magnetism: undecided, since the lowest states are too close to rank with confidence. One has opposed spins and no net moment, and the results here are for another, which is ferromagnetic, with a net moment of 5.00 μB per formula unit (μ₀M = 0.145 T). The moments within atomic spheres, whose radii are about 0.4 of each atom's shortest bond and so grow with it, are Mn 4.13, S1 0.03, S3 0.03 μB.", "No state is clearly lower than this one, of those found from eight collinear starts. On the structure relaxed from parallel spins, rougher runs with fewer k-points give the states these energies in meV per Mn, by the share of Mn–Mn pairs that are opposed: all at 6.53 Å, all at 7.30 Å and all at 8.80 Å, −16.7; all at 6.53 Å, none at 7.30 Å and all at 8.80 Å, −15.2; none at 6.53 Å, all at 7.30 Å and all at 8.80 Å, −13.9; none at 6.53 Å, none at 7.30 Å and all at 8.80 Å, −12.9; parallel, 0. With the full k-points, and relaxed only where that promised a gain, the best other state lies 9.3 meV per Mn lower. That is within these runs' error, and here parallel spins are shown. The gap depends on the order: in rev-vdW-DF2 and on the same k-points, the other state, with opposed spins and no net moment, has a gap that is 0.32 eV wider. The list leaves out further states, from −6.3 up.", "The rougher runs and the final ones disagree by far more than their k-points explain, so they probably reached different fillings of the orbitals. So the differences from parallel spins in the list aren't couplings of the spins and aren't counted as such, and the order is in doubt.", "Band gap (rev-vdW-DF2): 0.95 eV, from the top of the valence bands at the zone-boundary point k = (0, 0, 0.5) in the majority spin to the bottom of the conduction bands at the zone-boundary point k = (0.5, 0, 0.5) in the other. The least direct gap within one spin is 1.27 eV, at Γ. Here k is in the reciprocal axes of the conventional cell."], "on_the_method": {"caveats": ["The rougher runs and the final ones disagree by far more than their k-points explain, so they probably reached different fillings of the orbitals. So the differences from parallel spins in the list aren't couplings of the spins and aren't counted as such, and the order is in doubt."]}}, "run_times": {"this_calculation": ["The learned potential PET-OMat, first guess at the structure, which DFT may not use (21 atoms): 13 s on 4 vCPUs (AMD EPYC).", "VASP, rev-vdW-DF2 single point, 17 runs (spin-polarised): from 2.1 min (21 atoms, 12 k-points, light settings) to 82 min (42 atoms, 36 k-points) on 32 vCPUs, summing to 3.6 h.", "The learned potential PET-OMat, finite-difference Hessian to precondition DFT's relaxation, 2 runs (21 atoms): 11 to 14 s each on 4 vCPUs (Intel Xeon).", "VASP, rev-vdW-DF2 relaxation, 2 runs (21 atoms, spin-polarised): 11 min (30 k-points, 3 steps) and 16 min (18 k-points, 5 steps) on 32 vCPUs (Intel Xeon).", "VASP, rev-vdW-DF2 single point with band energies (21 atoms, 48 k-points, bands at 259 k-points, spin-polarised): 48 min on 32 vCPUs (Intel Xeon).", "Together these used 157 vCPU-hours."]}}